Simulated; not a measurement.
{"formula": "YPtZn", "space_group": "Cmcm", "property": "Bader charges", "method": {"name": "r²SCAN, with Bader's analysis of the density", "program": "our DFT code", "known_error": "In our tests on over 100 crystals, our DFT code's and VASP's mean charges of an element differed by 0.01 e in the median, and by about 0.3 e at most, in perchlorates, where our DFT code's match a calculation with all the electrons."}, "notes": ["A Bader charge is not an oxidation state: in a salt it's usually smaller, and in an alloy it also counts how the atoms share the space.", "Our own script averages the atoms' charges, and gives any maximum of the density on a bond between two like atoms of a non-metal or metalloid to those atoms.", "Electrons between the atoms, as in an electride, count as an atom's unless the density has a maximum there.", "The values leave out spin–orbit coupling."], "caution": "The crystal's structure or ground state is in some doubt; see the notes after the results.", "structure": {"cell": {"a": 4.276, "b": 9.904, "c": 5.492}, "sites": [["Y", "4c", 0, 0.2924, 0.25], ["Pt", "4c", 0, 0.5931, 0.25], ["Zn", "4a", 0, 0, 0]], "relaxed_in": "r²SCAN", "starting_structure": "a calculated one, made by putting other elements into a structure from the Materials Project or the Crystallography Open Database and relaxing it with the learned potential PET-OMat"}, "values": {"mean_charges_e": {"Y": 1.73, "Pt": -1.75, "Zn": 0.03}, "mean_basin_volumes_Å3": {"Y": 15.1, "Pt": 27.0, "Zn": 16.0}}, "ground_state": {"method": "r²SCAN", "program": "our DFT code", "energy_above_hull_meV_per_atom": 25, "magnetic_order": "none"}, "notes_on_the_results": {"notes": ["The remaining notes are on the crystal's structure and ground state.", "The crystal lies 25 meV per atom above another structure of this formula, one built by analogy with a form of ErPtZn, in space group Pnma."]}, "run_times": {"this_property": ["Our DFT code, r²SCAN single point with Bader charges (6 atoms, 756 k-points): 36 s on 4 vCPUs (Intel Xeon)."]}}